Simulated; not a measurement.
{"series": "Mn in place of Co at the grain boundaries of CoSi (B20)", "what_changes": "the boundary", "about": "These values are gathered from the members' own records, and the series may have further members that aren't given here. A pair of members is compared in the methods that have both. The methods disagree on it if two put it in opposite orders, each by more than any stated margin, and it's otherwise too close to tell if one is within that margin. Signs are counted likewise. A percentage is null where the mean size is within the margin. Agreement between methods doesn't show that they're right.", "quantities": [{"quantity": "segregation energy, in eV: the guest's lowest form at the boundary less its lowest in the bulk, so negative where it's bound", "methods_and_checks": ["A guest is kept to its named sort of site, in the bulk too, though it may prefer another. In our tests on 6 cases in conducting compounds, twice the area moved the lowest segregation energy by 0.03 eV on average (3% of the mean size, and at most 0.05 eV), and the change in the work of separation by 0.02 eV on average (2% of the mean size, and at most 0.03 eV). Harder searches on other potentials found a form over 0.05 eV lower, in the bulk or at the boundary, in 1 of 20 random cases, and on the faces in 1 of 20. The wider cells were of NiAl, RuAl and TiN, the searches were in those, ZrN and TaN, and neither had a silicide or an antisite. Too few measurements could be compared to pass or fail our segregation energies in conducting compounds. Against the only one, a loosely measured free energy in NiAl, r²SCAN bound the guest too strongly, by 438% of the measured size."], "members": [{"member": "Σ5 (210) twin boundary"}, {"member": "Σ3 (112) twin boundary"}, {"member": "Σ3 (111) twin boundary"}]}, {"quantity": "change in the ideal work of separation, in eV for each guest, when the boundary is parted into two free faces, with the guest in its lowest form on or just under either face", "methods_and_checks": ["A guest is kept to its named sort of site, in the bulk too, though it may prefer another. In our tests on 6 cases in conducting compounds, twice the area moved the lowest segregation energy by 0.03 eV on average (3% of the mean size, and at most 0.05 eV), and the change in the work of separation by 0.02 eV on average (2% of the mean size, and at most 0.03 eV). Harder searches on other potentials found a form over 0.05 eV lower, in the bulk or at the boundary, in 1 of 20 random cases, and on the faces in 1 of 20. The wider cells were of NiAl, RuAl and TiN, the searches were in those, ZrN and TaN, and neither had a silicide or an antisite. Too few measurements could be compared to pass or fail our changes to cohesion in conducting compounds. r²SCAN had the right sign for 0 of 2 guests that mechanical tests find to strengthen NiAl's boundaries, or for 2 of 2 with the guest left where the cut finds it. No other compound was checked."], "members": [{"member": "Σ5 (210) twin boundary"}, {"member": "Σ3 (112) twin boundary"}, {"member": "Σ3 (111) twin boundary"}]}]}